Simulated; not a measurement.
{"formula": "Ti(CO3)2", "space_group": "P2_1/c", "property": "surface energy and band edges", "of": {"face": "(0 0 1)", "termination": "half a plane of O, with C at 0.30 Å, 2 O at 0.43 Å, Ti at 1.41 Å, 2 O at 2.38 Å, C at 2.52 Å and 2 O at 2.78 Å beneath it as cut"}, "method": {"name": "r²SCAN on a slab, with HSE06 for the band edges that are marked so", "program": "dft", "known_error": "In our tests on ten faces, ionisation energies were on average 0.4 eV off in HSE06 and 0.8 in r²SCAN, and up to 1.1 and 1.7 too low (MgO), and seven faces' affinities 0.3 and 0.4 eV off on average, and up to 0.9 and 1.2; the surface energy is untested."}, "notes": ["The band edges are the crystal's own, and leave out the face's states in the gap.", "The cut leaves half of one plane on each side, and a face that ends in a whole plane can have very different values.", "The cut breaks 5.3 Ti–O (1.91 Å) bonds per nm², for the two new faces together.", "The slab is bare and stoichiometric. A learned potential (PET-OMat) chose its cut and starting positions, from which r²SCAN relaxed it, with its middle held. A reconstruction may have been missed.", "The remaining notes are on the crystal's structure and ground state.", "The gap in r²SCAN is typically 20 to 30% too narrow, by our tests."], "structure": {"cell": {"a": 4.716, "b": 8.043, "c": 6.383, "beta": 120.23}, "sites": [["Ti", "2a", 0, 0, 0], ["C", "4e", 0.3687, 0.1926, 0.7989], ["O", "4e", 0.2077, 0.0734, 0.8235], ["O", "4e", 0.2385, 0.1622, 0.2451], ["O", "4e", 0.3503, 0.6704, 0.6759]], "relaxed_in": "r²SCAN", "starting_structure": "a calculated one from the Open Quantum Materials Database", "slab": {"atoms": 54, "thickness_A": 16.5, "surface_cell": {"a": 4.72, "b": 8.04, "gamma": 90.0}}}, "values": {"surface_energy_J_per_m2": 0.55, "ionisation_energy_eV": 8.54, "electron_affinity_eV": 6.22, "ionisation_energy_hse06_eV": 9.49, "electron_affinity_hse06_eV": 5.96, "gap_at_face_eV": 1.51, "filled_surface_states_above_valence_top_eV": 0.8, "tensile_surface_stress_averaged_over_directions_N_per_m": -0.1, "outer_atoms_move_out_from_slab_middle_A": {"O": -0.19}}, "ground_state": {"method": "r²SCAN", "program": "dft", "energy_above_hull_meV_per_atom": 47, "magnetic_order": "none"}, "notes_on_the_results": {"notes": ["Another cut of this face gives 0.5 J/m², as the mean of its two sides."]}, "run_times": {"this_property": ["The learned potential PET-OMat, first guess at the structure, which DFT may not use (18 atoms): 14 s on 4 vCPUs (AMD EPYC).", "The learned potential PET-OMat, screening and relaxations of candidate slabs, 3 runs (at most 128 atoms): from 5.5 min (1 face) to 13 min (13 faces) on 16 vCPUs, summing to 24 min.", "r²SCAN single point, 11 runs: from 10 s (54 atoms, 6 k-points, cell with vacuum) to 96 s (54 atoms, 84 k-points, cell with vacuum) on 16 vCPUs (AMD EPYC), summing to 5.0 min.", "r²SCAN single point, 4 runs: from 11 s (18 atoms, 60 k-points) to 23 s (36 atoms, 6 k-points, cell with vacuum) on 4 vCPUs (AMD EPYC), summing to 66 s.", "r²SCAN single point, 5 runs: from 7 s (18 atoms, 90 k-points) to 87 s (54 atoms, 15 k-points, cell with vacuum) on 4 vCPUs, summing to 3.0 min.", "r²SCAN relaxation in a fixed cell, 3 runs (8 k-points, cell with vacuum): from 57 s (36 atoms, 10 steps) to 2.7 min (36 atoms, 11 steps) on 4 vCPUs, summing to 4.6 min.", "r²SCAN relaxation in a fixed cell, 6 runs (cell with vacuum): from 27 s (36 atoms, 12 k-points, 9 steps) to 44 s (90 atoms, 8 k-points, 9 steps) on 16 vCPUs (AMD EPYC), summing to 3.6 min.", "r²SCAN single point with band energies, 4 runs (cell with vacuum): from 32 s (54 atoms, 15 k-points, bands at 22 k-points) to 73 s (90 atoms, 15 k-points, bands at 22 k-points) on 16 vCPUs (AMD EPYC), summing to 3.2 min.", "r²SCAN single point with band energies, 2 runs (18 atoms, 40 k-points, bands at 1 k-point): 9 to 10 s each on 4 vCPUs (AMD EPYC).", "HSE06 single point with band energies (18 atoms, 40 k-points, bands at 3 k-points): 20 s on 16 vCPUs (AMD EPYC).", "HSE06 single point, 4 runs (cell with vacuum): from 29 s (36 atoms, 6 k-points) to 49 s (54 atoms, 6 k-points) on 16 vCPUs (AMD EPYC), summing to 2.5 min.", "Together these used 11 vCPU-hours.", "These runs were for 5 cuts of its faces together."]}}